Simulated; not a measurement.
{"formula": "SiTe", "space_group": "Cmc2_1", "property": "lattice thermal conductivity", "of": {"temperature_K": 300}, "method": {"name": "the phonons' Boltzmann equation with three-phonon, four-phonon and isotope scattering, and wave-like tunnelling between branches, on forces from r²SCAN+rVV10", "program": "The DFT code, phono3py 4.13 and FourPhonon 1.3, with our own scripts for the force constants", "known_error": "In our test of r²SCAN+rVV10 near 300 K on 14 crystals of layers or chains, and none of molecules, it was typically a factor of 1.4 from the measured value, and mostly too high."}, "notes": ["The conductivity is a mean over directions, for the perfect lattice as it is at 0 K, whether or not that survives to this temperature.", "The force constants were fitted to the forces in 192 randomly displaced supercells, with Born charges found by perturbation theory with r²SCAN.", "Across weak bonds the value is the least sure: in three layered crystals, other random supercells moved it by 11 to 24%, and the ratio of the best direction to the worst by up to 37%.", "The strongest bonds set the cubic forces' share, which says little of a loosely held atom.", "The carriers' medians are weighted by the heat that each mode carries, and that of the free path needn't be the product of the other two. These medians follow whichever modes still carry the heat, so more scattering can raise them.", "The carriers' speed along a direction is only its part that way, and the figures that name no direction are of the mean.", "Branches are counted from the lowest at each wavevector.", "The phonons' mesh has 3,610 wavevectors, and a listed mode's share of the heat is that of all its equivalent wavevectors together. The modes nearest Γ also stand for the longer waves that the mesh misses, so their shares, and those of the lowest frequencies, depend on the mesh.", "The grains' walls are taken to scatter every phonon. The values by axis within one grain have the bulk crystal's tunnelling.", "Wavevectors q are in the reciprocal axes of the conventional cell. After ≡ comes the shortest equivalent one.", "The values leave out spin–orbit coupling.", "The remaining notes are on the crystal's structure and ground state.", "Without spin–orbit coupling, a narrow gap in r²SCAN+rVV10 of a compound of Sb, Te, Hg or Tl can be too wide as well as too narrow."], "structure": {"cell": {"a": 3.839, "b": 14.692, "c": 4.066}, "sites": [["Si", "4a", 0, 0.0414, 0], ["Te", "4a", 0, 0.3496, 0.3936]], "relaxed_in": "r²SCAN+rVV10", "starting_structure": "a calculated one from the Alexandria database"}, "values": {"conductivity_W_per_m_K": 9.5, "conductivity_by_axis_W_per_m_K": {"a": 13, "b": 1.6, "c": 14}, "isotopically_pure_conductivity_W_per_m_K": 10, "conductivity_in_100_nm_grains_W_per_m_K": 6.5, "conductivity_by_axis_within_one_100_nm_grain_W_per_m_K": {"a": 8.1, "b": 0.78, "c": 11}, "frequency_below_which_heat_is_carried_in_100_nm_grains_cm-1": {"50%": 71, "90%": 253}, "percent_of_heat_by_the_lowest_three_branches_in_100_nm_grains": 51, "lattice_thermal_diffusivity_mm2_per_s": 7.4, "isochoric_heat_capacity_MJ_per_m3_K": 1.29, "heat_carriers": {"median_free_path_nm": 28, "median_speed_km_per_s": 2.1, "median_lifetime_ps": 15, "percent_of_heat_capacity_that_carries_half_the_heat": 7.7}, "heat_carriers_along_the_best_direction": {"median_speed_km_per_s": 1.8, "median_lifetime_ps": 12, "percent_of_heat_capacity_that_carries_half_the_heat": 7.0}, "heat_carriers_along_the_worst_direction": {"median_speed_km_per_s": 1.2, "median_lifetime_ps": 47, "percent_of_heat_capacity_that_carries_half_the_heat": 0.19}, "frequency_below_which_heat_is_carried_cm-1": {"50%": 57, "90%": 212}, "percent_of_heat_by_frequency_cm-1": {"0 to 50": 43, "50 to 100": 34, "100 to 150": 5, "150 to 200": 7, "200 to 250": 5, "250 to 300": 2, "over 300": 5}, "percent_of_heat_by_branch": {"1": 16, "2": 20, "3": 26, "4": 9, "5": 6, "6": 4, "7 to 12": 19}, "modes_that_carry_the_most_heat": [{"branch": 3, "at": "q = (1/19, 0, 1/19)", "equivalent_wavevectors": 4, "frequency_cm-1": 24, "speed_km_per_s": 4.4, "lifetime_ps": 160, "percent_of_heat": 2.3}, {"branch": 3, "at": "q = (1/19, 0, 0)", "equivalent_wavevectors": 2, "frequency_cm-1": 22, "speed_km_per_s": 4.8, "lifetime_ps": 200, "percent_of_heat": 2.0}, {"branch": 3, "at": "q = (1/19, 1/5, 1/19)", "equivalent_wavevectors": 8, "frequency_cm-1": 27, "speed_km_per_s": 4.1, "lifetime_ps": 58, "percent_of_heat": 1.3}, {"branch": 3, "at": "q = (2/19, 1/5, 1/19)", "equivalent_wavevectors": 8, "frequency_cm-1": 46, "speed_km_per_s": 4.0, "lifetime_ps": 47, "percent_of_heat": 0.8}, {"branch": 3, "at": "q = (1/19, 1/5, 0)", "equivalent_wavevectors": 4, "frequency_cm-1": 27, "speed_km_per_s": 4.3, "lifetime_ps": 59, "percent_of_heat": 0.8}, {"branch": 3, "at": "q = (2/19, 0, 1/19)", "equivalent_wavevectors": 4, "frequency_cm-1": 44, "speed_km_per_s": 4.2, "lifetime_ps": 73, "percent_of_heat": 0.7}, {"branch": 2, "at": "q = (1/19, 0, 2/19)", "equivalent_wavevectors": 4, "frequency_cm-1": 26, "speed_km_per_s": 4.0, "lifetime_ps": 79, "percent_of_heat": 0.7}, {"branch": 3, "at": "q = (0, 1/5, 0)", "equivalent_wavevectors": 2, "frequency_cm-1": 12, "speed_km_per_s": 2.4, "lifetime_ps": 270, "percent_of_heat": 0.7}], "heat_capacity_weighted_anharmonic_linewidth_percent_of_frequency": 0.77, "cubic_forces_at_classical_thermal_displacements_percent_of_harmonic": 17, "four_phonon_percent_of_heat_carrying_phonons_scattering": 10, "tunnelling_percent_of_conductivity": 0}, "ground_state": {"method": "r²SCAN+rVV10", "program": "dft", "energy_above_hull_meV_per_atom": 58, "magnetic_order": "none"}, "notes_on_the_results": {"notes": ["The conductivity would be 15% higher without four-phonon scattering, and 9% lower in the relaxation-time approximation.", "Our own correction for the longest sound waves, which phono3py's mesh samples poorly, gives 5% of the conductivity.", "By the fitted force constants, the lowest optical mode at Γ is 57 cm⁻¹, moving the atoms mostly along c, with 99% of its kinetic energy on Te; and the lowest mode of the waves that double the cell, at the zone-boundary point q = (1, 0, 0) ≡ (0, 1, 0), is 24 cm⁻¹, moving the atoms mostly along c, with 77% of its kinetic energy on Te and 23% on Si. Under 40 cm⁻¹ the fit can be off by tens of cm⁻¹, and can hide a weak instability.", "A separate calculation of its harmonic spectrum, by frozen waves, found no imaginary mode at its own wavevectors."]}, "run_times": {"this_property": ["Drawing of randomly displaced supercells: 1 s on 4 vCPUs (Intel Xeon).", "r²SCAN+rVV10 single point, 137 runs: from 6 s (16 atoms, 2×2×2 k-mesh) to 48 s (32 atoms, 18 k-points) on 4 vCPUs, summing to 34 min.", "r²SCAN+rVV10 single point, 59 runs: from 5 s (24 atoms, 12 k-points) to 15 s (32 atoms, 12 k-points) on 16 vCPUs, summing to 7.4 min.", "r²SCAN DFPT permittivity and Born charges with their ground state (4 atoms, 336 k-points, further k-points of its own for the field's response): 66 s on 4 vCPUs (Intel Xeon 6975P-C).", "phono3py and FourPhonon, phonon Boltzmann transport with three-phonon scattering and randomly sampled four-phonon processes, after a fit of force constants to given forces (4 atoms, 3,610 three-phonon q-points): 5.3 min on 16 vCPUs (AMD EPYC).", "Together these used 5.7 vCPU-hours."]}}